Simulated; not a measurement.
{"step": "Si–Si + H₂ → Si–H + H–Si", "site": "a vacancy of O", "place": "0.1 Å into the Si from interface 1, Si(110) under SiO₂", "stack": "SiO₂ on Si(110)", "series": ["the step Si–Si + H₂ → Si–H + H–Si, at the O vacancy of amorphous SiO₂ in a stack of SiO₂ on Si(110), by its depth at interface 1, Si(110) under SiO₂", "Si–Si + H₂ → Si–H + H–Si, at the vacancy that O161 leaves in a stack of SiO₂ on Si(110), and in stacks of the same bonding, by the channel's share of Ge"], "model": "The clean cell has 231 atoms and is 10.9 × 11.5 Å in the plane. It repeats 19 Å of Si and 12 Å of amorphous SiO₂, with no vacuum. In the plane the Si has r²SCAN's lattice constant (a = 5.444 Å). The film is one small, fully bonded network of about 2.3 g/cm³, which stands in for the glass. The channel's atoms with one, two and three bonds to O number 10, 1 and 0 at interface 1, and 10, 0 and 0 at interface 2. The cell is one of 48 networks that were annealed by switching bonds under a model of springs, with six H atoms on chosen sorts of site. The learned potential PET-MAD relaxed the lowest, and r²SCAN chose among eight for a low energy, a clean gap, a small field in the channel and a usual density. The cell was aged until 47 anneals and pushes with PET-MAD proposed nothing that r²SCAN put 0.01 eV lower. r²SCAN then relaxed its atoms and its period. A real interface has many local structures, and this is only one.", "method": "Plane-wave PAW DFT in our DFT code, with waves that fade out about a cutoff of 510 eV and end at 561, the one k-point (¼, ¼, ¼) and 0.01 eV of Gaussian smearing. A model of springs sketched routes for this step, with its possible partners and the sides from which they meet. A learned potential followed those, and proposed 2 routes. The meta-GGA r²SCAN took a single point at each one's top, and relaxed the ends of each, with all atoms free in a fixed lattice. It ran a climbing-image nudged elastic band of five inner images on 2 of them, and the one with about the lowest top is given, with a preference for the named bonds and for low ends. The screened hybrid HSE06 then relaxed that route's ends and band again. The values in the double range-separated hybrid HISS are single points on HSE06's structures. The values in r²SCAN+rVV10 and the GGA RPBE are single points on r²SCAN's structures. The periodic images of each stage's fitted dipole are removed by this study's own model of layered dielectrics. Every functional's start, top and end were solved with a search for lower electronic states. This is one step at one site of one model, and another mechanism can be lower. The energies have no vibrations, tunnelling or temperature.", "known_errors": "Against 10 measured activation energies of H₂'s reaction with dangling bonds and of the H's loss, with zero-point terms, HSE06 was 0.35 eV off on average (16% of their size). That missed our marks, but beat predicting no change between like cases. The others' mean misses were: HISS 0.36 eV (17%), r²SCAN 0.39 eV (18%). At the Si and Ge of a channel, its barriers counted from H₂ in the gas were on average 0.33 eV too low (21%), and its energies to free an H atom 0.48 eV too high (18%). Some of the measured barriers count from H₂ dissolved in the oxide, which could move that first error by 0.1 eV (6%) either way. Those are all in Si, SiGe, SiC or SiO₂, and no other material's, passivant's or step's energy was checked. In 162 cases drawn at random, a wider search from another seed found a top over 0.1 eV lower in r²SCAN for 11, by up to 1.05 eV (65% of its barrier). In 124 cases, VASP's r²SCAN barrier on the same structures differed by 0.01 eV on average (0.9%). A site alone was relaxed once from the clean stack's structure, with no search for lower forms. ", "conventions": "The reaction energy is the end's less the start's. Each is this route's own local minimum, with the reactants or the products side by side, and their lowest form can lie well under it. Atoms keep their numbers in the clean stack, but for added ones and the site's own H, which follow those, and z runs across the layers. Each near atom is given in one periodic image, so a bond may cross the cell's edge. An IAO charge is an atom's charge in our DFT code's intrinsic atomic orbitals.", "bonds_in_HSE06": {"broken": ["Si112–Si137", "H232–H233"], "formed": ["Si112–H232", "Si137–H233"]}, "barrier_eV": {"HSE06": 2.21, "HISS": 2.32, "r²SCAN": 2.19, "r²SCAN+rVV10": 2.2, "RPBE": 2.2}, "reverse_barrier_eV": {"HSE06": 2.48, "HISS": 2.68, "r²SCAN": 2.4, "r²SCAN+rVV10": 2.39, "RPBE": 2.3}, "reaction_energy_eV": {"HSE06": -0.27, "HISS": -0.36, "r²SCAN": -0.21, "r²SCAN+rVV10": -0.19, "RPBE": -0.1}, "eV over the neutral site alone and H₂ in the gas": {"start": {"HSE06": 0.12, "HISS": 0.09, "r²SCAN": 0.04, "r²SCAN+rVV10": -0.06, "RPBE": 0.34}, "top": {"HSE06": 2.33, "HISS": 2.4, "r²SCAN": 2.23, "r²SCAN+rVV10": 2.13, "RPBE": 2.54}, "end": {"HSE06": -0.15, "HISS": -0.27, "r²SCAN": -0.17, "r²SCAN+rVV10": -0.25, "RPBE": 0.24}}, "agreement_of_the_functionals": {"spread_of_the_barrier": "0.13 eV, or 6% of HSE06's barrier", "all_give_the_reaction_energy_one_sign": true}, "paths": {"HSE06": {"distance_along_it_angstrom": [0.0, 1.57, 3.76, 6.23, 8.32, 9.87, 11.74], "uncorrected_energy_eV": [0.0, 0.05, 0.19, 0.57, 2.21, 0.31, -0.27], "lengths_angstrom": {"Si112–Si137": [2.43, 2.43, 2.44, 2.46, 2.93, 3.6, 3.55], "Si112–H232": [6.39, 6.14, 4.88, 3.21, 1.93, 1.47, 1.49], "Si137–H233": [5.99, 4.92, 3.8, 2.6, 1.64, 1.45, 1.46], "H232–H233": [0.74, 0.74, 0.74, 0.74, 1.02, 1.68, 2.07]}}, "r²SCAN": {"distance_along_it_angstrom": [0.0, 1.94, 4.09, 5.96, 7.94, 9.51, 11.25], "uncorrected_energy_eV": [0.0, 0.12, 0.27, 0.6, 2.19, 0.32, -0.21], "lengths_angstrom": {"Si112–Si137": [2.44, 2.44, 2.45, 2.47, 2.92, 3.61, 3.57], "Si112–H232": [6.41, 5.4, 4.31, 3.13, 1.94, 1.47, 1.49], "Si137–H233": [6.02, 5.09, 3.56, 2.6, 1.64, 1.46, 1.46], "H232–H233": [0.74, 0.74, 0.74, 0.74, 1.03, 1.68, 2.08]}}}, "hydrogen's_vibrations_in_r²SCAN": {"moving_atoms_with_all_others_held": ["H232", "H233"], "harmonic_modes_per_cm": {"start": [154, 210, 308, 346, 436, 4438], "top": ["1055i", 784, 1094, 1181, 1610, 1734], "end": [548, 703, 890, 921, 2154, 2317], "H₂ in the gas": [4437]}, "zero_point_energy_to_add_eV": {"barrier": {"H": 0.032, "D": 0.022}, "top_over_H₂_in_the_gas": {"H": 0.12, "D": 0.09}, "reverse_barrier": {"H": -0.07, "D": -0.05}, "reaction_energy": {"H": 0.102, "D": 0.072}}}, "rates": {"about": "Estimates as (kT/h) exp(−barrier/kT), with any zero-point term above, and with no entropy or tunnelling. They are for atoms that already lie as at that end, so the supply of a reactant isn't in them. A barrier under 0.15 eV has none, nor has a path with no top between its ends, or an end that is held or that lies over a dip. The isotope ratio is from the harmonic partition functions of the modes above. An error of 0.1 eV is a factor of 18 at 125 °C, and of 6 at 400 °C.", "forward at 125 °C": {"log10_per_second": {"HSE06": -15.5, "HISS": -16.9, "r²SCAN": -15.2, "r²SCAN+rVV10": -15.3, "RPBE": -15.3}, "spread_in_decades": 1.7, "rate_over_that_with_D_for_every_moving_H": 1.9}, "forward at 400 °C": {"log10_per_second": {"HSE06": -3.6, "HISS": -4.5, "r²SCAN": -3.5, "r²SCAN+rVV10": -3.6, "RPBE": -3.6}, "spread_in_decades": 1.0, "rate_over_that_with_D_for_every_moving_H": 2.0}, "reverse at 125 °C": {"log10_per_second": {"HSE06": -17.6, "HISS": -20.1, "r²SCAN": -16.6, "r²SCAN+rVV10": -16.4, "RPBE": -15.3}, "spread_in_decades": 4.8, "rate_over_that_with_D_for_every_moving_H": 2.2}, "reverse at 400 °C": {"log10_per_second": {"HSE06": -4.9, "HISS": -6.4, "r²SCAN": -4.3, "r²SCAN+rVV10": -4.2, "RPBE": -3.5}, "spread_in_decades": 2.9, "rate_over_that_with_D_for_every_moving_H": 1.8}}, "electrons_in_HSE06": {"gap of Si, eV": 1.13, "start": {"iao_charges": {"H232": 0.01, "H233": -0.01, "Si137": 1.47, "Si112": -0.19}}, "top": {"iao_charges": {"H232": 0.06, "H233": -0.08, "Si137": 1.59, "Si112": -0.27}}, "end": {"iao_charges": {"H232": -0.07, "H233": -0.22, "Si137": 1.57, "Si112": 0.04}}}, "ends_in_HSE06": {"start": [{"atom": "H232", "bonds_angstrom": {"H233": 0.742}}, {"atom": "H233", "bonds_angstrom": {"H232": 0.742}}, {"atom": "Si137", "bonds_angstrom": {"O166": 1.615, "O179": 1.631, "O205": 1.64, "Si112": 2.434}, "bond_angles_degrees": [104.5, 105.8, 106.8, 112.3, 113.1, 113.5]}, {"atom": "Si112", "bonds_angstrom": {"Si119": 2.351, "Si101": 2.391, "Si137": 2.434, "Si109": 2.44}, "bond_angles_degrees": [87.3, 102.2, 104.3, 107.3, 109.5, 143.2]}], "end": [{"atom": "H232", "bonds_angstrom": {"Si112": 1.486}}, {"atom": "H233", "bonds_angstrom": {"Si137": 1.46}}, {"atom": "Si137", "bonds_angstrom": {"H233": 1.46, "O166": 1.608, "O179": 1.618, "O205": 1.626}, "bond_angles_degrees": [101.5, 104.8, 108.0, 110.5, 114.9, 116.4]}, {"atom": "Si112", "bonds_angstrom": {"H232": 1.486, "Si109": 2.324, "Si119": 2.371, "Si101": 2.395}, "bond_angles_degrees": [100.5, 107.0, 110.0, 110.8, 112.2, 116.3]}]}, "near_atoms_in_HSE06_angstrom": {"start": {"H233": [-2.87, -2.85, 1.53], "H232": [-2.82, -2.12, 1.65], "Si137": [0.65, 1.49, -0.63], "O179": [-0.96, 1.38, -0.87], "O166": [1.05, 1.38, 0.93], "O177": [0.53, -2.14, 1.14], "O170": [-1.11, -2.34, -0.83], "O180": [-1.02, -0.55, 2.62], "Si112": [1.95, 0.0, -2.05], "Si132": [0.12, -1.68, 2.64], "Si155": [-0.12, -3.2, 0.1], "O205": [1.06, 3.02, -1.06], "Si120": [-2.02, 1.58, -2.13], "Si159": [1.23, 2.03, 2.4], "Si101": [0.63, -0.21, -4.04], "O193": [0.99, -3.94, -0.8], "Si109": [3.22, -2.08, -2.06], "O194": [-0.48, -2.94, 3.41], "Si119": [3.48, 1.76, -2.31], "Si98": [-0.79, 1.66, -4.13], "O207": [-0.86, -4.35, 0.95], "Si117": [1.94, 3.52, -2.37], "O186": [4.32, 1.91, -0.88], "O202": [1.62, 3.61, 2.47], "O197": [4.15, -2.34, -0.72], "Si118": [1.86, -4.0, -2.2], "O223": [-4.57, -0.38, 2.21], "O175": [-0.6, 4.68, 1.92], "O176": [-1.48, 5.2, -0.57], "Si106": [0.5, 3.62, -4.17], "O227": [-4.5, -3.71, -0.61], "O222": [5.21, -2.59, 1.61], "Si156": [5.35, -1.52, 2.81], "O171": [-2.92, 5.75, 1.64], "O160": [-4.3, -4.73, 3.63]}, "top, those over 0.1 Å from the start": {"H233": [0.0, 0.0, 0.0], "H232": [0.73, -0.06, -0.72], "Si137": [0.36, 1.54, -0.42], "O179": [-1.21, 1.67, -0.81], "O166": [1.04, 1.68, 1.03], "O180": [-0.95, -0.47, 2.61], "Si112": [2.03, -0.14, -2.14], "O205": [0.98, 2.86, -1.15], "Si120": [-2.13, 1.66, -2.19], "Si159": [1.26, 2.15, 2.54], "Si109": [3.27, -2.18, -2.12], "Si117": [1.92, 3.41, -2.39], "O202": [1.67, 3.71, 2.66]}, "end, those over 0.1 Å from the start": {"H233": [0.67, 1.23, -1.58], "H232": [1.41, -0.58, -0.87], "Si137": [0.23, 2.15, -0.54], "O179": [-1.38, 2.03, -0.66], "O166": [0.84, 1.73, 0.89], "Si112": [2.15, -0.36, -2.14], "O205": [0.88, 3.58, -0.96], "Si120": [-2.19, 1.74, -2.09], "Si159": [1.18, 2.13, 2.41], "Si109": [3.42, -2.3, -2.23], "Si119": [3.35, 1.68, -2.14], "Si98": [-0.78, 1.62, -4.01], "Si117": [1.91, 3.58, -2.28], "O186": [4.27, 1.83, -0.77], "O202": [1.63, 3.68, 2.58], "O197": [4.25, -2.48, -0.81], "O227": [-4.38, -3.76, -0.59]}}, "other_routes_in_r²SCAN": ["Its top lies 0.13 eV over the given one's."], "run_times": ["r²SCAN relaxation in our DFT code (231 atoms): 48 s on 16 vCPUs (AMD EPYC).", "r²SCAN single point with a search for lower states in our DFT code, 5 runs (230 to 232 atoms): 91 to 367 s each on 16 vCPUs (AMD EPYC, Intel Xeon).", "sketches of the reaction's routes from a model of springs: 4 s on 2 vCPUs (AMD EPYC).", "searches for saddles and their ends with a learned potential, and not DFT (232 atoms): 25 s on one shared H100.", "r²SCAN single point in our DFT code, 2 runs (232 atoms): 32 to 40 s each on 16 vCPUs (AMD EPYC, Intel Xeon).", "r²SCAN relaxation of a reaction's end in our DFT code, 5 runs (230 to 232 atoms): 70 to 194 s each on 16 vCPUs (AMD EPYC, Intel Xeon).", "r²SCAN elastic band in our DFT code, 2 runs (232 atoms): 830 to 1,024 s each on 16 vCPUs (AMD EPYC, Intel Xeon).", "HSE06 relaxation in our DFT code (231 atoms): 241 s on 16 vCPUs (AMD EPYC).", "HSE06 single point with a search for lower states in our DFT code (231 atoms): 36 s on one H100.", "HSE06 relaxation of a reaction's end in our DFT code, 3 runs (230 to 232 atoms): 157 to 224 s each on 16 vCPUs (AMD EPYC).", "HSE06 elastic band in our DFT code (232 atoms): 4,124 s on 32 vCPUs (AMD EPYC).", "HSE06 single point with a search for lower states in our DFT code, 4 runs (230 to 232 atoms): 810 to 922 s each on 16 vCPUs (AMD EPYC).", "HISS single point with a search for lower states in our DFT code, 4 runs (230 to 232 atoms): 1,312 to 4,057 s each on 16 vCPUs (Intel Xeon).", "HISS single point with a search for lower states in our DFT code (231 atoms): 59 s on one H100.", "RPBE single point with a search for lower states in our DFT code, 5 runs (230 to 232 atoms): 56 to 188 s each on 16 vCPUs (AMD EPYC, Intel Xeon, Intel Xeon 6975P-C).", "r²SCAN+rVV10 single point with a search for lower states in our DFT code, 5 runs (230 to 232 atoms): 77 to 302 s each on 16 vCPUs (AMD EPYC, Intel Xeon).", "r²SCAN displacements of hydrogen in our DFT code, 3 runs (232 atoms): 534 to 656 s each on 16 vCPUs (Intel Xeon)."]}